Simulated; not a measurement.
{"formula": "Hf6C4As", "space_group": "Cmcm", "property": "vacancy", "of": {"defect": "C vacancy", "site": ["C", "8f", 0, 0.361, 0.0401], "charge": 0}, "method": {"name": "r²SCAN supercell, relaxed in a fixed cell", "program": "dft", "known_error": "In 25 pure metals the vacancy's energy was 0.3 eV from the measured one on average and up to 1.1 eV off; no alloy or metallic compound was checked, and of magnetic compounds only two oxides, whose O vacancies were 0.3 and 0.9 eV too high."}, "notes": ["It is in a supercell of 110 atoms that repeats every 10.1 Å.", "Its cell was run without spin, so no moment was looked for.", "In the compound the chemical potential of C is at most its element's, and wherever it is lower, the vacancy costs less by as much.", "An element's sites are numbered in the order in which the structure lists them.", "The values leave out spin–orbit coupling."], "values": {"formation_energy_with_its_atom_put_in_its_element_eV": 2.67, "the_same_with_no_atom_moved_eV": 3.02, "element_as": "graphite (space group P6_3/mmc)", "change_of_net_moment_muB": null}, "structure": {"cell": {"a": 3.369, "b": 10.981, "c": 17.196}, "sites": [["Hf", "4a", 0, 0, 0], ["Hf", "4c", 0, 0.1513, 0.25], ["Hf", "8f", 0, 0.2744, 0.5776], ["Hf", "8f", 0, 0.4626, 0.1512], ["C", "8f", 0, 0.0904, 0.1235], ["C", "8f", 0, 0.361, 0.0401], ["As", "4c", 0, 0.8375, 0.25]], "relaxed_in": "r²SCAN", "starting_structure": "a guess, made by putting other elements into another crystal's structure, and relaxing or resizing it with learned potentials"}, "ground_state": {"method": "r²SCAN", "program": "dft", "energy_above_hull_meV_per_atom": 0, "magnetic_order": "none"}, "notes_on_the_results": {"notes": ["Of the sites that DFT relaxed, the cheapest is C2.", "Relaxing moves the nearest atoms: 6 Hf by 0.08 Å outwards on average.", "A learned potential (PET-OMat) gave DFT its first guesses, and found no other low minimum by pushing the atoms around this vacancy. Also relaxed: C1, 0.29 eV higher (its largest move is Hf's 0.10 Å). That comparison is only on the relaxation's coarser k-points."]}, "run_times": {"this_property": ["The learned potential PET-OMat, relaxations of a supercell with a vacancy (109 atoms, 2 defect positions): 57 s on 16 vCPUs (AMD EPYC).", "r²SCAN relaxation in a fixed cell, 3 runs (16 k-points): from 2.6 min (110 atoms, 4 steps) to 3.4 min (109 atoms, 5 steps) on 16 vCPUs, summing to 9.1 min.", "r²SCAN single point, 4 runs: from 31 s (22 atoms, 540 k-points) to 17 min (109 atoms, 108 k-points) on 16 vCPUs, summing to 24 min.", "r²SCAN single point (22 atoms, 80 k-points): 80 s on 4 vCPUs (Intel Xeon).", "Together these used 9.1 vCPU-hours.", "Its runs, timed or not, include those on the perfect crystal, but not any shared ones behind its element's energy."]}}